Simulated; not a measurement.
{"formula": "FeB4O7", "space_group": "P2_1/m", "property": "phonon spectrum", "method": {"name": "harmonic phonons by finite displacements in r²SCAN+U", "program": "The DFT code for the forces and phonopy 4.13 for the interpolation, with our own scripts for the force constants and sums", "known_error": "In our tests of r²SCAN on magnetic insulators, mostly with a U, the highest optical frequency at Γ, without any longitudinal shift, was typically 1% from the measured one and at worst 35% (17 crystals), and the entropy, which lacks the spins' part, up to 22% too low (4)."}, "notes": ["The force constants are from frozen waves at 12 distinct wavevectors, on a superlattice that is at least 12 Å across.", "Its magnetic state has less symmetry than its space group, as has any distortion that comes with it, which can split modes, and where it makes two kinds of one named point, the softer is listed.", "The LO–TO splitting is from Born charges and ε∞ found by perturbation theory with PBEsol+U, on the crystal as relaxed in PBEsol+U, with a U of 3.5 eV on Fe, so the longitudinal modes and the highest frequency are less sure than the rest.", "The optical frequencies at Γ are without the shift of the longitudinal modes.", "The sums over the modes are given whether or not the crystal survives to each temperature, and leave out anharmonicity, thermal expansion and the spins' part.", "An instability between the calculated wavevectors could be missed, as could a weak one to a uniform strain.", "The Debye temperature is that of a Debye spectrum with the same mean frequency, and can lie far from the usual one, which rests on the sound waves.", "The dispersion's lines are in the reciprocal axes of the conventional cell, and run from Γ up to the wave that doubles the primitive cell. A point with * is interpolated, which is least sure for the lowest branches, and can make a real mode imaginary. At ζ = 0 the longitudinal modes have their shift for that direction. The moments make some equivalent directions unlike. Each line is only one of those, and its indices don't say which.", "Wavevectors q are in the reciprocal axes of the conventional cell.", "The remaining notes are on the crystal's structure and ground state.", "In our tests on oxides, the gap in r²SCAN with a U missed measured ones by 0.5 eV on average, and was about as often too wide as too narrow.", "r²SCAN+U can choose the wrong magnetic order, or give one to a crystal that really has none.", "With a U, an order of the d orbitals can distort a crystal far more than it really does."], "caution": "Some of these results are doubtful; see the notes after them.", "values": {"has_imaginary_modes": false, "highest_frequency_cm-1": 1336, "optical_frequencies_at_gamma_cm-1": [159, 162, 163, 170, 182, 211, 252, 260, 279, 299, 315, 331, 333, 367, 385, 388, 442, 448, 453, 459, 462, 469, 501, 523, 534, 542, 549, 550, 553, 569, 613, 617, 633, 634, 646, 663, 665, 695, 699, 701, 713, 723, 734, 741, 756, 780, 784, 801, 864, 886, 908, 930, 963, 973, 1028, 1028, 1031, 1043, 1058, 1069, 1077, 1088, 1133, 1139, 1146, 1170, 1178, 1181, 1189], "highest_longitudinal_frequency_at_gamma_cm-1": 1336, "frequencies_at_zone_boundary_cm-1": {"q = (1/2, 0, 1/2)": [125, 138, 147, 159, 173, 175, 193, 196, 214, 246, 246, 275, 285, 307, 311, 344, 347, 375, 389, 424, 436, 442, 453, 496, 511, 512, 514, 534, 538, 540, 563, 566, 593, 594, 597, 602, 604, 628, 639, 669, 675, 680, 688, 705, 706, 752, 766, 794, 824, 846, 847, 872, 900, 966, 973, 981, 986, 990, 1013, 1027, 1031, 1032, 1068, 1102, 1115, 1133, 1140, 1149, 1166, 1170, 1210, 1286], "q = (0, 0, 1/2)": [132, 134, 137, 144, 164, 170, 181, 220, 238, 243, 244, 290, 290, 313, 320, 334, 340, 344, 360, 411, 442, 448, 462, 474, 489, 518, 519, 521, 526, 551, 566, 580, 580, 592, 613, 616, 624, 640, 655, 682, 683, 693, 715, 720, 720, 737, 769, 792, 802, 824, 827, 857, 908, 929, 941, 952, 984, 1018, 1025, 1026, 1031, 1035, 1099, 1100, 1102, 1106, 1131, 1136, 1171, 1171, 1252, 1313], "q = (1/2, 0, 0)": [138, 139, 143, 152, 159, 181, 186, 218, 233, 235, 243, 291, 291, 309, 315, 336, 340, 342, 393, 410, 410, 451, 463, 471, 487, 518, 518, 521, 527, 556, 570, 574, 586, 596, 614, 617, 621, 637, 652, 674, 687, 689, 720, 720, 721, 740, 767, 791, 806, 823, 827, 855, 905, 929, 940, 952, 985, 1014, 1026, 1031, 1031, 1032, 1089, 1102, 1111, 1120, 1125, 1140, 1155, 1178, 1248, 1311], "q = (0, 1/2, 0)": [146, 147, 182, 183, 202, 205, 211, 211, 238, 238, 242, 242, 272, 273, 366, 366, 402, 402, 421, 421, 439, 439, 449, 449, 488, 488, 505, 505, 556, 556, 591, 592, 613, 613, 631, 631, 641, 641, 655, 655, 707, 707, 724, 724, 737, 737, 780, 780, 795, 795, 835, 835, 864, 864, 929, 930, 969, 969, 1013, 1013, 1077, 1077, 1112, 1112, 1118, 1118, 1129, 1129, 1175, 1175, 1251, 1251], "q = (0, 1/2, 1/2)": [149, 150, 179, 179, 193, 194, 231, 231, 246, 246, 256, 257, 310, 310, 334, 334, 365, 366, 418, 418, 456, 456, 468, 468, 488, 488, 511, 512, 534, 534, 594, 594, 611, 611, 625, 625, 635, 635, 663, 663, 674, 674, 719, 719, 755, 755, 762, 762, 808, 808, 848, 849, 912, 912, 942, 942, 967, 968, 1010, 1010, 1049, 1049, 1083, 1083, 1101, 1101, 1121, 1122, 1205, 1205, 1267, 1267], "q = (1/2, 1/2, 1/2)": [151, 151, 175, 175, 189, 190, 228, 228, 238, 239, 291, 292, 315, 315, 354, 355, 372, 373, 418, 418, 427, 427, 473, 474, 475, 475, 512, 512, 544, 544, 583, 583, 611, 611, 625, 625, 630, 630, 656, 656, 668, 668, 690, 690, 750, 750, 811, 811, 830, 830, 846, 846, 900, 900, 939, 940, 989, 989, 999, 999, 1001, 1001, 1077, 1077, 1128, 1129, 1187, 1187, 1201, 1202, 1225, 1225], "q = (1/2, 1/2, 0)": [153, 154, 182, 182, 187, 188, 230, 230, 243, 243, 257, 257, 312, 312, 330, 331, 377, 377, 419, 419, 452, 452, 471, 471, 483, 483, 510, 510, 540, 540, 598, 598, 609, 609, 631, 631, 636, 636, 663, 663, 668, 668, 718, 718, 749, 749, 759, 759, 810, 810, 852, 852, 910, 910, 940, 940, 966, 966, 1010, 1010, 1049, 1049, 1086, 1086, 1106, 1106, 1114, 1114, 1209, 1209, 1266, 1266]}, "dispersion_cm-1": {"(ζ, 0, 0)": {"ζ = 0": [0, 0, 0, 159, 162, 163, 170, 198, 211, 260, 261, 279, 299, 315, 331, 333, 367, 385, 388, 442, 449, 453, 459, 462, 469, 501, 523, 535, 542, 549, 550, 553, 569, 613, 617, 634, 634, 646, 663, 668, 699, 701, 713, 721, 724, 734, 747, 756, 784, 795, 824, 886, 908, 909, 930, 963, 973, 1028, 1028, 1031, 1055, 1059, 1069, 1077, 1093, 1133, 1146, 1170, 1178, 1181, 1186, 1312], "ζ = 1/4*": [78, 88, 126, 150, 162, 175, 179, 194, 211, 248, 259, 283, 288, 322, 325, 341, 355, 369, 386, 419, 429, 448, 455, 462, 489, 512, 523, 530, 535, 556, 561, 568, 585, 602, 607, 613, 637, 639, 651, 670, 692, 698, 705, 725, 736, 745, 748, 776, 796, 803, 824, 879, 894, 929, 932, 958, 981, 1017, 1030, 1031, 1038, 1051, 1082, 1082, 1102, 1127, 1141, 1151, 1162, 1180, 1226, 1312], "ζ = 1/2": [138, 139, 143, 152, 159, 181, 186, 218, 233, 235, 243, 291, 291, 309, 315, 336, 340, 342, 393, 410, 410, 451, 463, 471, 487, 518, 518, 521, 527, 556, 570, 574, 586, 596, 614, 617, 621, 637, 652, 674, 687, 689, 720, 720, 721, 740, 767, 791, 806, 823, 827, 855, 905, 929, 940, 952, 985, 1014, 1026, 1031, 1031, 1032, 1089, 1102, 1111, 1120, 1125, 1140, 1155, 1178, 1248, 1311]}, "(0, ζ, 0)": {"ζ = 0": [0, 0, 0, 159, 162, 170, 181, 210, 211, 252, 260, 281, 299, 315, 331, 333, 367, 385, 388, 442, 448, 453, 459, 462, 469, 501, 523, 534, 542, 549, 553, 562, 569, 617, 633, 634, 640, 646, 663, 665, 695, 701, 713, 723, 734, 741, 756, 780, 784, 787, 801, 864, 886, 908, 930, 963, 973, 1028, 1031, 1034, 1043, 1058, 1069, 1088, 1133, 1139, 1143, 1170, 1178, 1181, 1189, 1256], "ζ = 1/4": [91, 97, 155, 160, 173, 181, 201, 217, 234, 244, 247, 271, 281, 294, 322, 377, 382, 387, 414, 428, 433, 444, 456, 460, 488, 489, 518, 522, 534, 543, 578, 588, 600, 619, 619, 633, 638, 649, 657, 672, 693, 704, 715, 729, 733, 739, 771, 774, 787, 804, 812, 849, 866, 912, 927, 934, 963, 999, 1026, 1044, 1053, 1065, 1081, 1083, 1127, 1136, 1147, 1160, 1173, 1175, 1213, 1270], "ζ = 1/2": [146, 147, 182, 183, 202, 205, 211, 211, 238, 238, 242, 242, 272, 273, 366, 366, 402, 402, 421, 421, 439, 439, 449, 449, 488, 488, 505, 505, 556, 556, 591, 592, 613, 613, 631, 631, 641, 641, 655, 655, 707, 707, 724, 724, 737, 737, 780, 780, 795, 795, 835, 835, 864, 864, 929, 930, 969, 969, 1013, 1013, 1077, 1077, 1112, 1112, 1118, 1118, 1129, 1129, 1175, 1175, 1251, 1251]}, "(0, 0, ζ)": {"ζ = 0": [0, 0, 0, 159, 162, 164, 170, 201, 211, 259, 260, 279, 299, 315, 331, 333, 367, 385, 388, 442, 449, 453, 459, 462, 469, 501, 523, 535, 542, 549, 550, 553, 569, 613, 617, 634, 636, 646, 663, 670, 699, 701, 711, 713, 727, 734, 748, 756, 784, 793, 828, 886, 908, 915, 930, 963, 973, 1028, 1028, 1031, 1054, 1060, 1069, 1077, 1094, 1133, 1146, 1170, 1178, 1181, 1184, 1314], "ζ = 1/4*": [70, 84, 136, 147, 162, 173, 177, 188, 211, 251, 259, 282, 296, 320, 323, 331, 359, 370, 376, 425, 442, 448, 450, 464, 488, 514, 526, 529, 531, 554, 563, 567, 585, 596, 606, 613, 640, 644, 651, 669, 693, 698, 705, 723, 733, 745, 748, 779, 794, 801, 826, 881, 894, 928, 935, 958, 981, 1014, 1027, 1034, 1043, 1050, 1080, 1085, 1102, 1119, 1138, 1158, 1160, 1179, 1229, 1314], "ζ = 1/2": [132, 134, 137, 144, 164, 170, 181, 220, 238, 243, 244, 290, 290, 313, 320, 334, 340, 344, 360, 411, 442, 448, 462, 474, 489, 518, 519, 521, 526, 551, 566, 580, 580, 592, 613, 616, 624, 640, 655, 682, 683, 693, 715, 720, 720, 737, 769, 792, 802, 824, 827, 857, 908, 929, 941, 952, 984, 1018, 1025, 1026, 1031, 1035, 1099, 1100, 1102, 1106, 1131, 1136, 1171, 1171, 1252, 1313]}}, "density_of_states": {"bin_width_cm-1": 100, "percent_of_modes": [0, 9, 9, 7, 10, 10, 13, 9, 6, 7, 9, 7, 3, 0]}, "mean_frequency_cm-1": 650, "mean_frequency_by_element_cm-1": {"Fe": 204, "B": 835, "O": 609}, "debye_temperature_of_the_mean_frequency_K": 1248, "widest_gap_cm-1": 0, "zero_point_energy_meV_per_atom": 120.9, "vibrational_free_energy_meV_per_atom": {"50 K": 121, "100 K": 121, "200 K": 117, "298 K": 110, "600 K": 63, "1000 K": -46}, "vibrational_entropy_J_per_K_mol_atoms": {"50 K": 0.2, "100 K": 1.3, "200 K": 4.9, "298 K": 9.0, "600 K": 20.5, "1000 K": 31.6}, "isochoric_heat_capacity_J_per_K_mol_atoms": {"50 K": 0.6, "100 K": 2.9, "200 K": 8.1, "298 K": 12.6, "600 K": 20.0, "1000 K": 22.9}, "isochoric_specific_heat_at_298_K_J_per_g_K": 0.716, "mean_on_site_force_constant_N_per_m": {"Fe": 172, "B": 498, "O": 421}, "rms_displacement_along_one_axis_at_298_K_Å": {"Fe": 0.068, "B": 0.059, "O": 0.061}, "rms_displacement_along_one_axis_at_0_K_Å": {"Fe": 0.041, "B": 0.048, "O": 0.048}, "rms_displacement_by_axis_at_298_K_Å": {"Fe": {"a": 0.066, "b": 0.064, "c": 0.068}, "B": {"a": 0.059, "b": 0.058, "c": 0.059}, "O": {"a": 0.062, "b": 0.06, "c": 0.062}}}, "structure": {"cell": {"a": 6.322, "b": 5.188, "c": 6.362, "beta": 117.66}, "sites": [["Fe", "2e", 0.2276, 0.25, 0.2258], ["B", "2e", 0.6847, 0.25, 0.9213], ["B", "2e", 0.9188, 0.25, 0.6817], ["B", "4f", 0.296, 0.5002, 0.7056], ["O", "2e", 0.1922, 0.25, 0.756], ["O", "2e", 0.7569, 0.25, 0.1924], ["O", "2e", 0.913, 0.25, 0.9104], ["O", "4f", 0.1913, 0.5228, 0.452], ["O", "4f", 0.4488, 0.5233, 0.1874]], "relaxed_in": "r²SCAN+U (U = 2.5 eV on Fe)", "starting_structure": "a calculated one from the Materials Project"}, "ground_state": {"method": "r²SCAN+U", "program": "dft", "energy_above_hull_meV_per_atom": 7, "magnetic_order": "antiferromagnetic"}, "notes_on_the_results": {"notes": ["The zone's boundary is listed only where a wave doubles the cell. The softest mode there has 55% of its kinetic energy on O, 27% on Fe and 19% on B.", "The spectrum has no gap wider than 6 cm⁻¹.", "The forces are those of its calculated antiferromagnetic order at 0 K.", "Its d or f orbitals are ordered, and how its modes split depends on which of their states the search found.", "The remaining notes are on the crystal's structure and ground state.", "The crystal's structure is within 0.1 Å of space group Cmcm.", "The crystal's relaxation began in space group Cmcm with 24 atoms in the primitive cell, and didn't keep that symmetry."]}, "run_times": {"this_property": ["r²SCAN+U single point, 334 runs (spin-polarised): from 56 s (48 atoms, 64 k-points) to 5.8 min (96 atoms, 32 k-points) on 16 vCPUs, summing to 16 h.", "r²SCAN+U single point, 144 runs (96 atoms, 32 k-points, spin-polarised): 92 s to 4.0 min each on 16 vCPUs, summing to 6.5 h.", "PBEsol+U single point, 2 runs (48 atoms, 32 k-points, spin-polarised): 16 to 29 s each on 16 vCPUs (AMD EPYC).", "PBEsol+U search for the lowest filling of the orbitals (48 atoms, 12 k-points, spin-polarised, light settings): 2.0 min on 4 vCPUs (AMD EPYC).", "PBEsol+U relaxation, 2 runs (48 atoms, spin-polarised): 35 s (32 k-points, 8 steps) and 44 s (108 k-points, 2 steps) on 16 vCPUs (AMD EPYC).", "PBEsol+U single point with band energies, 2 runs (48 atoms, 108 k-points, spin-polarised): 34 s (bands at 29 k-points) and 81 s (bands at 133 k-points) on 16 vCPUs (AMD EPYC).", "PBEsol+U DFPT permittivity and Born charges with their ground state (48 atoms, 32 k-points, spin-polarised): 10 min on 16 vCPUs (AMD EPYC).", "phonopy, phonon spectrum and thermal properties from given force constants (24 atoms): 48 s on 4 vCPUs (Intel Xeon).", "phonopy, phonon density of states from given force constants (24 atoms): 19 s on 4 vCPUs (Intel Xeon).", "phonopy, phonon dispersion from given force constants (24 atoms): 2 s on 4 vCPUs (Intel Xeon).", "Together these used 369 vCPU-hours."]}}